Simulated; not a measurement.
{"formula": "BaCaMg2Ag4", "space_group": "R-3m", "property": "electric field gradients and quadrupole couplings", "method": {"name": "r²SCAN", "program": "dft", "known_error": "In our tests on 74 crystals, 83 quadrupole couplings of various elements lay typically 10% from the measured ones, and within 25% four times in five, though small ones can be far off."}, "notes": ["The gradients are for atoms at rest. Vzz is the tensor's principal value of largest size. A coupling is the size of eQVzz/h, for the isotope's tabulated quadrupole moment Q (Stone, IAEA, INDC(NDS)-0833, 2021). A site's number counts its element's sites in the structure's order."], "caution": "Some of these results are doubtful; see the notes after them.", "structure": {"cell": {"a": 4.776, "c": 31.531}, "sites": [["Ba", "3a", 0, 0, 0], ["Ca", "3b", 0, 0, 0.5], ["Mg", "6c", 0, 0, 0.2406], ["Ag", "6c", 0, 0, 0.1079], ["Ag", "6c", 0, 0, 0.4058]], "relaxed_in": "r²SCAN", "starting_structure": "a calculated one from the Alexandria database"}, "values": {"sites": {"Ba": {"Vzz_1e21_V_per_m2": -9.15, "asymmetry": 0.0, "isotope": "137Ba", "quadrupole_coupling_size_MHz": 52.2, "highest_NQR_line_MHz": 26.1}, "Ca": {"Vzz_1e21_V_per_m2": -1.47, "asymmetry": 0.0, "isotope": "43Ca", "quadrupole_coupling_size_MHz": 1.45, "highest_NQR_line_MHz": 0.31}, "Mg": {"Vzz_1e21_V_per_m2": 2.27, "asymmetry": 0.0, "Vzz_axis": "along c", "isotope": "25Mg", "quadrupole_coupling_size_MHz": 10.9, "highest_NQR_line_MHz": 3.28}, "Ag1": {"Vzz_1e21_V_per_m2": 7.01, "asymmetry": 0.0}, "Ag2": {"Vzz_1e21_V_per_m2": 10.3, "asymmetry": 0.0}}}, "ground_state": {"method": "r²SCAN", "program": "dft", "energy_above_hull_meV_per_atom": 36, "magnetic_order": "none"}, "notes_on_the_results": {"notes": ["At Ba, Ca, Ag1 and Ag2, a coarser mesh of k-points may change the gradient by up to a quarter, or by 0.04 × 10²¹ V/m² where it is small."]}, "run_times": {"this_property": ["r²SCAN single point with electric field gradients, 2 runs (8 atoms): 10 s (968 k-points) and 18 s (2,646 k-points) on 16 vCPUs (AMD EPYC)."]}}